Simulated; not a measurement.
{"property": "adsorption energy", "adsorbate": "HMDSO", "adsorbate_name": "hexamethyldisiloxane", "adsorbate_formula": "C6H18OSi2", "surface": "bare Cu(111)", "series": ["Adsorption of HMDSO on the metals, nitrides and oxides that meet in selective deposition, changing the surface"], "definition": "The energy of the slab with one adsorbate, less those of the relaxed clean slab and the free adsorbate, so that a negative one means binding. It has no zero-point, thermal or spin–orbit term.", "method": "Plane-wave PAW DFT, with a dipole correction and Gaussian smearing of 0.2 eV, extrapolated to none. r²SCAN+rVV10 relaxed the slabs at a cutoff of 570 eV with a shifted 2×2 mesh, and their energies are single points with a shifted 3×3 mesh. rev-vdW-DF2 and vdW-DF2 each relaxed the lowest structure and its references again, with no search of its own (so a looser form may be lower in it) and with the slab scaled to its own lattice, at 510 eV (570 for vdW-DF2). The free adsorbate is in a box, at Γ with 0.01 eV of smearing, relaxed from a conformer that the learned potential OrbMol chose. The DFT code's cutoffs are the middle of a smooth edge, and its single points have its search for lower electronic states. The slab's runs have no spin.", "slab": "The slab was cut from the bulk crystal, with 4 atomic layers. The lowest 2 are held at the bulk's places. Its pattern was then repeated in a wider cell. Its cell has 108 Cu, and one adsorbate on one side, which is 0.67 per nm².", "search": "The learned potential PET-MAD with D3 and another learned potential proposed poses from 240 starts and 48 further moves. DFT took a few steps in 10 trials, and went on to relax 4. The search was for the whole molecule, and didn't look for its reactions, whose products may lie much lower. Starts were put in contact, so a barrier may lie between the gas and a structure here.", "known_errors": "Against 16 measured energies of NH₃ and small organic molecules on Cu, Ag, Au and Pt, r²SCAN+rVV10 failed our check. It missed them by 0.22 eV on average (31% of their mean), always binding too strongly, and changes between like cases by 0.22 eV (42%). The other methods' errors in the energies were 11% in rev-vdW-DF2, 34% in vdW-DF2 and 55% in RPBE (4 cases). None of those adsorbates had Si. Against the RPA on its own structures, on Cu, Ru, Mo and TiN, r²SCAN+rVV10 bound molecules more strongly by 0.42 eV on average (44%, in 38 cases), and atoms and radicals by 0.45 eV (12%, in 17). rev-vdW-DF2 did so by 21% and 13%. In 70 random cases, two searches that were at least as thorough as this one differed by over 0.05 eV in five (by up to 1.2 eV, or about 50%), and in a sixth only one of them found a minimum with the molecule whole. So a lower structure is missed in a few per cent or more. In 25 cases, 1.3 to 2 times the area moved the energy by 0.02 eV on average (1%), and 0.19 at most. On ten metallic faces two more held layers moved CO's and O's energies by 0.06 eV on average (2%), and by 0.13 at most.", "adsorption_energy_eV": {"r²SCAN+rVV10": -0.75, "rev-vdW-DF2": -0.57, "vdW-DF2": -0.53}, "agreement": "The 3 functionals agree on the sign. They span 0.22 eV, or 29% of r²SCAN+rVV10's value.", "log10_of_the_desorption_rate_per_s": {"about": "Only an estimate, which takes the binding energy for the barrier. Its prefactor of 1e16 per second is assumed, and could be off by two or three powers of ten. Each 0.1 eV of error in the energy is about another, and r²SCAN+rVV10 mostly binds too strongly, so the true rate is probably higher, and may lie outside the range. A reaction may come first.", "150 °C": {"r²SCAN+rVV10": 7, "range_over_the_functionals": [7, 10]}, "300 °C": {"r²SCAN+rVV10": 9, "range_over_the_functionals": [9, 11]}}, "in_r²SCAN+rVV10": {"geometry": {"about": "A bond here is a distance within 0.4 Å of the sum of two covalent radii, or 0.3 Å with H.", "binding": "No atom of it is within bonding distance of the surface, and it has no ordinary hydrogen bond.", "pair_that_comes_nearest_to_a_bond_ang": {"adsorbate H to surface Cu": 2.39}, "height_of_its_lowest_C_over_the_outermost_Cu_ang": 3.25, "largest_move_in_the_slab_but_for_H_ang": {"Cu": 0.02}, "shortest_distance_to_its_periodic_images_ang": 6.56}, "parts_of_the_energy_eV": {"straining_the_slab": 0.0, "straining_the_adsorbate": 0.02, "joining_the_two_in_those_shapes": -0.77}, "rVV10's_term_within_the_whole_eV": -0.54, "bader_charges_e": {"net_on_the_adsorbate's_atoms": -0.05}, "dipole_of_the_free_adsorbate_debye": 0.48, "work_function_clean_and_covered_eV": [4.94, 4.61], "d_band_centre_of_the_clean_site_from_the_fermi_level_eV": {"Cu": -2.6}, "structure": {"about": "In Å, from the slab's nearest atom, with z along the outward normal.", "cell_ang": [[13.081, 0.0, 0.0], [-6.541, 11.329, 0.0], [0.0, 0.0, 30.0]], "adsorbate": ["C -0.87 3.42 3.44", "Si 0.74 3.41 4.38", "C 0.60 4.47 5.91", "C 2.11 4.04 3.28", "O 1.09 1.89 4.86", "Si 1.45 0.36 4.38", "C 0.09 -0.26 3.24", "C 1.55 -0.71 5.91", "C 3.07 0.35 3.46", "H -1.70 3.07 4.06", "H -1.12 4.42 3.08", "H -0.81 2.76 2.56", "H -0.18 4.10 6.57", "H 0.36 5.50 5.65", "H 1.54 4.47 6.47", "H 2.19 3.41 2.38", "H 1.92 5.06 2.94", "H 3.09 4.03 3.77", "H 0.04 0.40 2.36", "H -0.89 -0.25 3.71", "H 0.30 -1.27 2.89", "H 1.77 -1.74 5.65", "H 0.60 -0.69 6.45", "H 2.33 -0.35 6.58", "H 3.89 0.73 4.08", "H 3.34 -0.66 3.13", "H 3.02 0.98 2.57"], "nearest_atoms_of_the_slab": ["Cu 0.00 0.00 0.00", "Cu 2.18 3.78 0.00", "Cu 0.00 2.52 -0.02", "Cu 2.18 1.26 -0.02", "Cu 4.37 0.00 0.00", "Cu -2.18 3.78 -0.01", "Cu 0.00 -2.52 -0.01", "Cu 2.18 6.30 -0.01", "Cu -2.18 1.26 -0.01", "Cu 4.37 2.52 -0.01", "Cu 0.00 5.04 -0.01", "Cu 2.18 -1.26 -0.02", "Cu 4.37 5.04 -0.01", "Cu -2.18 -1.26 -0.01", "Cu -2.18 6.30 -0.01", "Cu 4.36 -2.52 0.00"]}}, "as_the_other_functionals_relaxed_it": {"rev-vdW-DF2": {"lattice_longer_by_percent": 1.3, "distance_from_its_H_to_Cu_ang": 2.6}, "vdW-DF2": {"lattice_longer_by_percent": 5.4, "distance_from_its_H_to_Cu_ang": 2.82}}, "orbital_levels_from_the_vacuum_eV": {"about": "An empty level within 1.2 eV of the vacuum is left out.", "r²SCAN+rVV10": {"free_adsorbate": {"highest_filled": -6.68}}}, "runs_below": "They are those on the slab with its adsorbate, and any that ran out of memory. The references' had like inputs, and are left out with their warnings. The first steps were stopped after six on purpose, which the DFT code can call a failure.", "run_times": ["run in the DFT code that needed more memory, 2 runs: 44 to 168 s each on 8 vCPUs (AMD EPYC).", "relaxations with a learned potential, and not DFT (135 atoms): 45 s on one shared H100.", "search for poses with the learned potential PET-MAD-S 1.6.0 and D3 (135 atoms): 2,028 s on 16 vCPUs (AMD EPYC).", "r²SCAN+rVV10 first steps from several poses in the DFT code, 3 runs (135 atoms): 1,920 to 3,478 s each on 8 vCPUs (AMD EPYC, Intel Xeon).", "r²SCAN+rVV10 relaxation, 4 runs (135 atoms): 196 to 1,067 s each on 8 vCPUs (AMD EPYC).", "r²SCAN+rVV10 single point, 5 runs (135 atoms): 546 to 1,197 s each on 16 vCPUs (AMD EPYC).", "rev-vdW-DF2 relaxation (135 atoms): 464 s on 8 vCPUs (AMD EPYC).", "rev-vdW-DF2 single point (135 atoms): 164 s on 16 vCPUs (AMD EPYC).", "vdW-DF2 relaxation (135 atoms): 521 s on 16 vCPUs (AMD EPYC).", "vdW-DF2 single point (135 atoms): 95 s on 32 vCPUs (AMD EPYC)."]}